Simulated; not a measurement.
{"formula": "Ba2LaSbO6", "space_group": "R-3", "property": "point defect", "of": {"defect": "La vacancy"}, "method": {"name": "r²SCAN supercell at one k-point, searched from several starting structures in PBEsol, corrected for its size, and set against HSE06's band edges", "program": "VASP 6.6.1, with our DFT code for the band edges and the permittivity, and pydefect 0.10.1 for the correction", "known_error": "This sort of defect wasn't checked systematically, but donors' levels deeper than 0.1 eV were 0.4 eV from measured ones on average, and anion vacancies' 0.6 eV; formation energies were 0.5 eV off for Schottky and Frenkel pairs, nearly all in halides, and a like calculation of neutral oxygen vacancies was 0.8 eV off."}, "notes": ["Charges from +3 to −3 were calculated, in a supercell of 60 atoms whose images lie 10.5 Å apart. There, at one mean-value k-point, away from Γ, VASP relaxed 47 defect structures with PBEsol, and then, with r²SCAN, the best at each charge that the defect held. A relaxation stops, often at its first step in the second functional, once it is predicted to gain under 4 meV more in the first or 8 meV in the second, and that gain is counted. One that runs out of steps may have up to 50 meV left. The size correction (after Kumagai and Oba) uses a static permittivity of 20 to 27 by axis.", "The remaining notes are on the crystal's structure and ground state.", "The gap in r²SCAN is typically 20 to 30% too narrow, by our tests."], "caution": "Some of these results are doubtful; see the notes after them.", "values": {"host_band_gap_eV": 5.85, "stable_charges": null, "transition_levels": [{"charges": "+3/+2", "above_valence_band_eV": 0.66, "below_conduction_band_eV": 5.2}, {"charges": "+2/0", "above_valence_band_eV": 1.18, "below_conduction_band_eV": 4.68}, {"charges": "0/-1", "above_valence_band_eV": null, "below_conduction_band_eV": null}, {"charges": "-1/-3", "above_valence_band_eV": null, "below_conduction_band_eV": null}], "formation_energy_with_fermi_level_at_valence_band_top_eV": {"+3": 0.91, "+2": 1.56, "+1": 2.75, "0": 3.91, "-1": null, "-3": 8.21}, "formation_energy_with_fermi_level_in_mid_gap_eV": -0.57, "growth_for_these_energies": {"favours_the_defect": "most", "chemical_potentials_from_elements_at_0_K_eV": {"La": -8.34}, "in_equilibrium_with": ["O₂ gas at 1000 K and 1 bar", "solid Ba₄Sb₂O₉ (structure by analogy)"]}, "opposite_growth": {"chemical_potentials_from_elements_at_0_K_eV": {"La": -4.4}, "in_equilibrium_with": ["solid La₂O₃ from the Materials Project", "solid BaLa₂O₄ from the Materials Project", "solid Ba₃Sb₄O from the Materials Project"], "adds_to_formation_energy_eV": 3.95}, "unpaired_electrons": {"+3": 0, "+2": 1, "0": 1, "-1": 0, "-3": 0}}, "structure": {"cell": {"a": 6.14, "c": 14.852}, "sites": [["Ba", "6c", 0, 0, 0.2517], ["La", "3a", 0, 0, 0], ["Sb", "3b", 0, 0, 0.5], ["O", "18f", 0.031, 0.4669, 0.2441]], "relaxed_in": "r²SCAN", "starting_structure": "a calculated one from the Materials Project"}, "ground_state": {"method": "r²SCAN", "program": "our DFT code", "energy_above_hull_meV_per_atom": 0, "magnetic_order": "none"}, "notes_on_the_results": {"notes": ["Aligned by the mean electrostatic potential, HSE06's valence-band top lies 0.77 eV below r²SCAN's, and its conduction-band bottom 0.24 eV above r²SCAN's, whose gap is 4.85 eV with the supercell's settings. These values leave out spin–orbit coupling, which hardly changes the ground state's gap. Unless it is said below, a deep level stays put while those edges move, so its depth changes by that edge's shift.", "The level (+2/0) takes more than one electron at once, but there the charge +1 lies 0.01 eV higher, so near that a negative U isn't shown.", "At a charge of −3, its 6 nearest O (at first 2.37 Å away) move about 0.05 Å outwards. At a charge of 0, with one unpaired electron and 87% of the atoms' spin on two O, one O atom nearby moves 1.9 Å, and then has 1 O at 1.35 Å. At a charge of +2, with one unpaired electron and 88% of the atoms' spin on three O, one O atom nearby moves 1.9 Å towards the site, and then has 2 O at 1.34 to 1.38 Å. At a charge of +3, one O atom nearby moves 2.4 Å, into the empty site, and then has 2 O at 1.41 to 1.56 Å, while one other O atom moves 1.7 Å, and 4 atoms have between them formed 3 O–O bonds of 1.41 to 1.56 Å.", "The following capture's numbers are only for information, and aren't settled, since the energy of one of its two charges isn't. At a charge of 0 the defect can capture an electron from the conduction-band bottom, which frees 3.98 eV. The atoms then move, by 4.7 amu^½ Å in mass-weighted distance, and give 1.35 eV to phonons, so the emission peaks at 2.63 eV. Of that relaxation, 0.38 eV is the correction for the cell's size, mostly for the ions' polarisation beyond it. The motion and its forces are only those within the cell. By the forces that set off that motion, the phonons' mean energy is 78 meV, and so the Huang–Rhys factor is 17. That makes the band 0.76 eV wide at half its height in the cold, and 0.80 eV at 300 K. The two states' parabolas cross 1.3 eV up, which is the classical barrier to capture without light. Any error in HSE06's gap passes into these energies. This capture is at the level (0/−1), 1.88 eV above the valence-band top and 3.98 eV below the conduction-band bottom. That isn't among the levels above, since the state at a charge of −1 misses being stable by 0.44 eV where it comes nearest. In that state, one O atom nearby moves 1.7 Å, and then has 1 O at 1.50 Å.", "At a charge of +3, +1 and −1 at least one starting structure didn't settle, or rearranged the whole cell, and is left out. At a charge of −1 or above, the vacancy's holes can bond the anions around it in many ways. So further starting structures brought those anions together, or moved one towards the empty site. The most promising new structures, if any, were also relaxed in r²SCAN, and count where it finds them clearly lower. A still lower one isn't ruled out. Much of the conduction-band bottom lies on La, whose 4f levels r²SCAN misplaces, so the defect's levels are less sure than usual.", "Where this defect's charge is +3, +2 or +1, an atom has left its site, or a carrier lies some way off, so the defect has no clear centre. The size correction's point charge is then put at whichever of several places, among the defect's parts, makes the correction largest. One point charge describes so extended a defect only roughly, so those energies and their levels are less sure.", "The closed shell at a charge of −1 came out unstable beside a stable open one, from whose structure it wasn't started. So a lower form or spin of it may have been missed, and its energy and levels aren't settled. With the Fermi level at the conduction-band bottom, Sb on La's site and a distant vacancy of Sb together may cost less, so there this vacancy may turn into such a pair.", "These numbers aren't settled, and are only for information. The charges that came out stable are +3, +2, 0 and −3. With the Fermi level at the valence-band top, the formation energy came out at 5.79 eV at a charge of −1. Counted from the valence-band top, the runs put the level (0/−3) at 1.43 eV.", "With the Fermi level at the valence-band top, the formation energy is 6.82 eV at a charge of −2. By these runs that charge is never stable.", "O₂ is taken as no richer than at 1000 K and 1 bar, and all else is at 0 K. With the Fermi level less than 3.12 eV below the conduction-band bottom its energy is below zero, so it would form until it had pushed the Fermi level back.", "The size correction reaches 1.9 eV, so the energy at a charge of −3 is less sure. The level (+3/+2) lies inside r²SCAN's own valence band, and would leave the gap if it moved with that edge to HSE06's. By this method, the last hole at a charge of +3 is bound hardly more deeply, if at all, than one that traps itself in the perfect crystal, which gains 0.60 eV with its self-interaction avoided. So it may belong or pass to the host, and that charge may not be stable. Only the nearest neighbours are listed, so longer bonds may be left out. HSE06 often makes so wide a gap too narrow, by a few tenths of an eV or, in the widest, by over 2 eV, so levels may lie further from one edge or both than is given, and one just inside the true gap may be missed. The edges' error also passes into the formation energies of charged states, and of those with a shallow or localised carrier."]}, "run_times": {"this_property": ["Our DFT code, r²SCAN single point (10 atoms, 4×4×4 k-mesh): 7 s on 4 vCPUs (AMD EPYC).", "Our DFT code, HSE06 single point with band energies (10 atoms, 3×3×3 k-mesh, bands at 1 k-point): 16 s on 16 vCPUs (AMD EPYC).", "Our DFT code, r²SCAN single point with band energies (10 atoms, 5×5×5 k-mesh, bands at 4 k-points): 10 s on 4 vCPUs (AMD EPYC).", "Our DFT code, r²SCAN DFPT Γ-point phonons, permittivity and Born charges with their ground state (10 atoms, 4×4×4 k-mesh, further k-points of its own for the field's response): 22 s on 16 vCPUs (AMD EPYC).", "pydefect, finite-size charge corrections, 60 runs: 2 to 3 s each on 4 vCPUs, summing to 2.3 min.", "Its runs, timed or not, include those on the perfect crystal, and any on an element, but not those behind its hull of competing phases."]}}